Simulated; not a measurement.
{"formula": "MgHg3Te4", "space_group": "P-43m", "property": "point defect", "of": {"defect": "interstitial H"}, "method": {"name": "HSE06 supercell at one k-point, with the atoms held where r²SCAN+rVV10 left them after a search in PBEsol, and corrected for its size", "program": "VASP 6.6.1, with our DFT code for the band gap and the permittivities, and pydefect 0.10.1 for the correction", "known_error": "Hydrogen's levels were 0.09 eV from measured ones on average in eight semiconductors."}, "notes": ["Only its likeliest places were calculated, so a lower one may have been missed. Only the nearest neighbours are listed, so longer bonds may be left out.", "A shallow level's depth isn't the hybrid's own, since the model takes its mass and permittivity from the study in r²SCAN.", "The remaining notes are on the crystal's structure and ground state.", "The ground state's two gaps alone don't show whether spin–orbit coupling has inverted the bands.", "With spin–orbit coupling a gap in r²SCAN+rVV10 is usually too narrow, unless the bands are inverted, so it needn't be nearer the real one than the gap without."], "caution": "Some of these results are doubtful; see the notes after them.", "structure": {"cell": {"a": 6.504}, "sites": [["Mg", "1a", 0, 0, 0], ["Hg", "3c", 0, 0.5, 0.5], ["Te", "4e", 0.2473, 0.2473, 0.2473]], "relaxed_in": "r²SCAN+rVV10", "starting_structure": "a calculated one, made by putting other elements into a structure from the Materials Project or the Crystallography Open Database and relaxing it with the learned potential PET-OMat"}, "values": {"host_band_gap_eV": 0.77, "stable_charges": [1, 0], "transition_levels": [{"charges": "+1/0", "above_valence_band_eV": 0.77, "below_conduction_band_eV": 0.0, "kind": "shallow donor"}]}, "ground_state": {"method": "r²SCAN+rVV10", "program": "our DFT code", "energy_above_hull_meV_per_atom": 13, "magnetic_order": "none"}, "notes_on_the_results": {"notes": ["Charges from +1 to −1 were calculated, in a supercell of 48 atoms whose images lie 11.3 Å apart. There, at one mean-value k-point, away from Γ, VASP relaxed ten defect structures with PBEsol, and then, with r²SCAN+rVV10, the best at each charge that the defect held. A relaxation stops, often at its first step in the second functional, once it is predicted to gain under 4 meV more in the first or 8 meV in the second, and that gain is counted. One that runs out of steps may have up to 50 meV left. The size correction (after Kumagai and Oba) uses a static permittivity of 16.8, from our DFT code's perturbation theory with r²SCAN. That functional gives this crystal a direct gap of only 0.40 eV, so the permittivity is a rough one, from a coarse k-mesh that avoids the points of high symmetry.", "VASP then ran HSE06 on three of the defect's structures and on the perfect cell, with the atoms held. Those are the states that were stable in r²SCAN or might become so, and the hybrid hasn't tested any other charge. The valence-band top is the perfect cell's highest level, moved by r²SCAN's step from its k-point to the true top, and the gap of 0.8 eV is HSE06's by our DFT code. These values leave out spin–orbit coupling, which narrows the ground state's gap by 0.24 eV.", "As the Fermi level rises through the gap, the defect's charge goes from +1 to 0. (+1/0) is shallow: no deeper state of its electron was found, and a hydrogen-like model with a calculated band mass of 0.07 free-electron masses binds it by under 0.01 eV. No negative state was found to be stable in the gap (though the crossing (+1/−1) lies only 0.35 eV inside the conduction band).", "Counting from the valence-band top, the study from r²SCAN+rVV10's energies, in the same gap, has (+1/0) shallow, under 0.01 eV from the conduction-band bottom by a hydrogen-like model.", "At a charge of +1, it has 1 Te at 1.68 Å.", "Another form of this crystal is 1 meV per atom lower, so this one may be unstable to a distortion that this supercell can't hold.", "The remaining notes are on the crystal's structure and ground state.", "In r²SCAN+rVV10, a gap as narrow as this crystal's is often half the real one, or less."]}, "run_times": {"this_property": ["Our DFT code, r²SCAN single point, 2 runs (8 atoms): 5 s (32 k-points) and 10 s (128 k-points) on 4 vCPUs (Intel Xeon 6975P-C).", "Our DFT code, r²SCAN single point with band energies, 3 runs (8 atoms, 5×5×5 k-mesh): from 7 s (bands at 4 k-points) to 26 s (bands at 36 k-points) on 4 vCPUs, summing to 45 s.", "Our DFT code, HSE06 single point with band energies (8 atoms, 54 k-points, bands at 1 k-point): 41 s on 16 vCPUs (AMD EPYC).", "Our DFT code, r²SCAN DFPT permittivity and Born charges with their ground state (8 atoms, 32 k-points): 5.0 min on 4 vCPUs (Intel Xeon 6975P-C).", "Our DFT code, r²SCAN DFPT Γ-point phonons with their ground state (8 atoms, 32 k-points): 13 min on 4 vCPUs (Intel Xeon 6975P-C).", "pydefect, finite-size charge corrections, 18 runs: 2 to 3 s each on 4 vCPUs (AMD EPYC), summing to 51 s.", "Its runs, timed or not, include those on the perfect crystal, and the semilocal search for the defect's structures."]}}